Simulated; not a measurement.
{"formula": "Ba3CrSb2O9", "space_group": "P-3m1", "property": "plasma frequency and Fermi velocity", "method": {"name": "r²SCAN+U (U = 1 eV on Cr)", "program": "The DFT code and BoltzTraP2 26.3.1", "known_error": "In our tests on 28 metals, its plasma frequencies missed the measured ones by 13% in the median and were mostly too high, most of all in the magnets Fe and FeSn, at 1.7 and 2.6 times the measured."}, "notes": ["BoltzTraP2 interpolated the bands from 306 irreducible k-points. The sums over the Fermi surface are at 300 K, without spin–orbit coupling. The plasma frequency is Drude's, unscreened. All electrons are taken to have one mean free path λ, which isn't calculated. Correlations that make electrons heavier are left out.", "These figures depend on the U, and this method can leave a real Mott insulator metallic.", "These are the figures of the magnetic order that is given, and can change much with that order.", "The remaining notes are on the crystal's structure and ground state.", "r²SCAN+U can choose the wrong magnetic order, or give one to a crystal that really has none."], "caution": "The crystal's structure or ground state is in some doubt; see the notes after the results.", "structure": {"cell": {"a": 5.797, "c": 7.109}, "sites": [["Ba", "1a", 0, 0, 0], ["Ba", "2d", "1/3", "2/3", 0.3382], ["Cr", "1b", 0, 0, 0.5], ["Sb", "2d", "1/3", "2/3", 0.8244], ["O", "3e", 0.5, 0, 0], ["O", "6i", 0.1673, 0.8327, 0.6679]], "relaxed_in": "r²SCAN+U (U = 1 eV on Cr)", "starting_structure": "a calculated one from the Alexandria database"}, "values": {"plasma_frequency_eV": 1.92, "rms_fermi_velocity_1e5_m_per_s": 5.12, "resistivity_times_mean_free_path_1e-16_ohm_m2": 70.6, "lowest_plasma_frequency_eV": 1.84, "highest_plasma_frequency_eV": 1.97, "resistivity_times_mean_free_path_along_best_axis_1e-16_ohm_m2": 65.0, "resistivity_times_mean_free_path_along_worst_axis_1e-16_ohm_m2": 73.8, "spin_polarisation_of_current_percent": 11}, "ground_state": {"method": "r²SCAN+U", "program": "dft", "energy_above_hull_meV_per_atom": 40, "magnetic_order": "ferromagnetic"}, "notes_on_the_results": {"notes": ["The plasma frequency is 1.97 eV in the ab plane and 1.84 along c, with a root mean square of 1.92.", "The resistivity times λ is 73.8 × 10⁻¹⁶ Ω m² in the ab plane and 65.0 along c, with a harmonic mean of 70.6.", "The mean plasma frequency is 1.43 eV for the majority spin and 1.28 eV for the minority spin, which add in squares. In these sums the two spins have 0.05 and 0.03 states per eV and atom, with root-mean-square velocities of 4.80 and 5.62 × 10⁵ m/s. With one relaxation time, the current's spin polarisation is 11%, in favour of the majority spin.", "The remaining notes are on the crystal's structure and ground state.", "The ground state's Fermi level lies about 1.4 eV above a gap of about 0.4 eV, with 1 electron between them for every 15 atoms.", "The crystal comes out as a metal with its U, which suits insulators: a U favours moments, and an order of charges or orbitals that would open a gap can be missed."]}, "run_times": {"this_property": ["r²SCAN+U single point with band energies, 5 runs (15 atoms, 576 k-points, spin-polarised): from 27 s (bands at 55 k-points) to 43 s (bands at 320 k-points) on 16 vCPUs (AMD EPYC), summing to 3.0 min.", "BoltzTraP2, band interpolation and Boltzmann transport, 3 runs (15 atoms, 3 bands): from 3 s (55 irreducible k-points) to 4 s (306 irreducible k-points) on 4 vCPUs (AMD EPYC), summing to 10 s.", "Together these used 49 vCPU-minutes."]}}